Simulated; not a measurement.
{"formula": "Ca3Pt9B2As", "space_group": "P-3m1", "property": "optical response and colour of a metal", "method": {"name": "r²SCAN", "program": "dft", "known_error": "In our tests on 21 metals, its reflectance near 633 nm missed the measured one by 4 percentage points in the median, but by 19 to 28 in copper, TiN and AuAl₂, and in an earlier test by 38 in VN."}, "notes": ["The spectrum is that of independent particles, without local fields or spin–orbit coupling. The free electrons' damping isn't calculated, but taken as 0.1 eV. The transitions between bands are smeared by 0.1 eV, and their lifetimes, which would smooth peaks and dips, are left out.", "A reflectance is a flat surface's at normal incidence, and the colour is that of its mirror reflection in daylight. They and ε are means over polarisations. The film is free-standing and has that mean ε, and the sunlight is AM1.5G. The sphere is far smaller than the wavelength, and a value for a range is a mean over photon energy.", "The lowest plasmon is taken as the first energy at which ε₁ rises through zero with an ε₂ under 2, or under 5 if that zero is sharp. The strongest peak of energy loss can lie far higher. Over 8 eV ε₁ often grazes zero, so the plasmon can be many eV wide, and another zero could have counted. Its energy hasn't been tested against measurement."], "structure": {"cell": {"a": 5.752, "c": 8.937}, "sites": [["Ca", "1a", 0, 0, 0], ["Ca", "2d", "1/3", "2/3", 0.3908], ["Pt", "3e", 0.5, 0, 0], ["Pt", "6i", 0.1628, 0.8372, 0.7143], ["B", "2d", "1/3", "2/3", 0.849], ["As", "1b", 0, 0, 0.5]], "relaxed_in": "r²SCAN", "starting_structure": "a calculated one from the Alexandria database"}, "values": {"unscreened_plasma_energy_of_free_electrons_eV": 3.46, "least_unscreened_plasma_energy_over_polarisations_eV": 3.39, "polarisation_of_plasmon_and_onset": "none, as they are those of the mean ε", "lowest_plasmon_eV": 12.53, "interband_onset_eV": null, "reflectance_percent": {"450 nm": 52, "550 nm": 63, "633 nm": 59, "650 nm": 59}, "permittivity_at_633_nm": {"ε1": -3.3, "ε2": 23}, "interband_ε2": {"0.5 eV": 46, "0.75 eV": 41, "1 eV": 36, "1.25 eV": 30, "1.5 eV": 27, "2 eV": 23, "3 eV": 9.2, "5 eV": 5.4}, "plasmonic_quality_−ε1/ε2_at_633_nm": 0.14, "colour_CIELAB": {"L*": 82, "a*": -4, "b*": 8, "C*": 9}, "sunlight_absorbed_by_an_opaque_piece_percent": 41, "daylight_through_a_10_nm_film_percent": 22, "width_of_hyperbolic_range_eV": 0.0, "absorption_of_a_small_sphere_in_water_um2_per_um3": {"400 to 700 nm": 19, "700 to 1350 nm": 4.6}, "mean_interband_ε2_from_800_to_2500_nm": 35}, "ground_state": {"method": "r²SCAN", "program": "dft", "energy_above_hull_meV_per_atom": 99, "magnetic_order": "none"}, "notes_on_the_results": {"notes": ["The free electrons' plasma energy is 3.46 eV (3.5 across c and 3.4 along c). The mean ε₁ first rises through zero at 0.72 eV, but with an ε₂ of 45 that is too damped to count as a plasmon. The lowest zero that is sharp, or has little loss, is the plasmon at 12.53 eV.", "The mean ε₂ of the transitions between bands is already over 1 at 0.3 eV, the lowest energy that is looked at, so no onset is given. A clear window, in which it stays under 1 just above the plasmon, is looked for only where the plasmon lies under 5 eV.", "At 633 nm, by axis, ε is 2.5 + 22i across c and −15 + 25i along c. Depending on the polarisation, it reflects 53% across c and 70% along c, a contrast of 16 points by the unrounded values.", "The absorption of a small sphere of it in water has no strong, clear peak between 0.5 and 5 eV, but rises to 62 μm² per μm³ by 5 eV. The sphere's plasmon needs ε₁ near −3.5 and a small ε₂.", "From 0.98 eV to 2.08 eV, ε₁ is negative for one polarisation and positive for another, and that is the widest of several such stretches. But to count as hyperbolic it has to be larger in size than ε₂ in both, and no such range is 0.05 eV wide. Within that stretch it comes nearest at 1.40 eV, where ε is 7.2 + 25i across c and −7.9 + 36i along c."]}, "run_times": {"this_property": ["r²SCAN single point with independent-particle optics (15 atoms, 288 k-points, 243 bands, k·p interpolation between the k-points): 7.3 min on 4 vCPUs (Intel Xeon)."]}}